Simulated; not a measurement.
{"formula": "Mg2(PO4)(OH)", "space_group": "Pnma", "property": "band gap under pressure", "method": {"name": "r²SCAN, from cells of slightly less and more volume with the shape and atoms relaxed, at 0 K", "program": "dft", "known_error": "In our tests of r²SCAN on nine mostly stiff crystals without moments, the gap's dE/d ln V was on average 1.0 eV from the measured one and its dE/dP 7 meV per GPa, though a soft crystal's error per GPa can be many times that."}, "notes": ["The remaining notes are on the crystal's structure and ground state.", "A real form can lie above another if it is made at high pressure or temperature. DFT can also misrank two forms, as r²SCAN puts rutile above anatase, and hcp Co above bcc.", "The gap in r²SCAN is typically 20 to 30% too narrow, by our tests."], "caution": "The crystal's structure or ground state is in some doubt; see the notes after the results.", "values": {"gap_slope_with_pressure_meV_per_GPa": 48.1, "gap_slope_with_log_volume_eV": -5.45, "least_direct_gap_slope_with_log_volume_eV": -5.45, "hydrostatic_bulk_modulus_GPa": 113}, "structure": {"cell": {"a": 8.24, "b": 6.137, "c": 7.391}, "sites": [["Mg", "4a", 0, 0, 0], ["Mg", "4c", 0.177, 0.25, 0.4226], ["H", "4c", 0.4479, 0.25, 0.2348], ["P", "4c", 0.3237, 0.25, 0.8331], ["O", "4c", 0.0413, 0.25, 0.186], ["O", "4c", 0.3651, 0.25, 0.6268], ["O", "4c", 0.4803, 0.25, 0.9387], ["O", "8d", 0.2218, 0.0456, 0.8754]], "relaxed_in": "r²SCAN", "starting_structure": "a calculated one from the Materials Project"}, "ground_state": {"method": "r²SCAN", "program": "dft", "energy_above_hull_meV_per_atom": 6, "band_gap_eV": 5.85, "magnetic_order": "none"}, "notes_on_the_results": {"notes": ["With 2% less and more volume (steps of 0.02 in ln V), and the shape and atoms relaxed, the pressure changes by +2.37 and −2.16 GPa, which is a bulk modulus of 113 GPa. Each 1% of volume changes a by 0.34%, b by 0.28% and c by 0.38%.", "The r²SCAN gap changes by +108 meV when squeezed and by −110 meV when stretched, so dE/d ln V is −5.45 eV and dE/dP is 48.1 meV per GPa.", "The gap stays direct, so the least direct gap has nearly the same slope.", "The remaining notes are on the crystal's structure and ground state.", "The crystal lies 6 meV per atom above another structure of this formula, one built by analogy with a form of Zn₂HPO₅, in space group Pnnm."]}, "run_times": {"this_property": ["r²SCAN relaxation in a fixed cell, 6 runs (36 atoms, 120 k-points): from 18 s (2 steps) to 30 s (5 steps) on 16 vCPUs (AMD EPYC), summing to 2.4 min.", "r²SCAN single point with band energies, 3 runs (36 atoms): from 10 s (36 k-points, bands at 30 k-points) to 15 s (24 k-points, bands at 31 k-points) on 16 vCPUs, summing to 35 s.", "Together these used 48 vCPU-minutes."]}}